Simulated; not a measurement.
{"formula": "LaSF", "space_group": "P6_3/mmc", "property": "infrared spectrum", "method": {"name": "r²SCAN, from the harmonic vibrations at Γ and the Born charges", "program": "dft", "known_error": "In our tests of r²SCAN on 200 measured infrared and Raman lines of 41 crystals, half of the frequencies were within 1.6% and nine in ten within 7%, soft ones worst, but no intensity was compared with a measurement."}, "notes": ["By symmetry, the optical modes are 2E2g, seen in Raman spectra alone; 2A2u + 2E1u, seen in infrared spectra alone; and 2B1g + B2u + E2u, seen in neither.", "Only a few kinds of bond are examined in naming a mode's motion, so it may also stretch others.", "The lines are at their harmonic, transverse frequencies. Stability away from Γ wasn't calculated. Intensities are areas, averaged over directions and for a mole of the formula as it's written. A relative one has the largest as 100, and is null where symmetry forbids the line. Brackets give the direction of the field that is absorbed. Only the main shares of the kinetic energy are given.", "The remaining notes are on the crystal's structure and ground state.", "The gap in r²SCAN is typically 20 to 30% too narrow, by our tests."], "caution": "The crystal's structure or ground state is in some doubt; see the notes after the results.", "values": {"infrared_active_lines": 4, "strongest_line_cm-1": 168, "its_intensity_km_per_mol": 747, "total_intensity_km_per_mol": 1498, "highest_polar_longitudinal_frequency_cm-1": 403, "lines": [{"frequency_cm-1": 81, "symmetry": "E2g", "relative_intensity": null, "raman_active": true, "kinetic_energy": "La 94%"}, {"frequency_cm-1": 128, "symmetry": "A2u (∥ c)", "relative_intensity": 47, "raman_active": false, "kinetic_energy": "F 42%, S 32%, La 26%"}, {"frequency_cm-1": 133, "symmetry": "B1g", "relative_intensity": null, "raman_active": false, "kinetic_energy": "La 79%, F 21%"}, {"frequency_cm-1": 168, "symmetry": "E1u (⊥ c)", "relative_intensity": 100, "raman_active": false, "kinetic_energy": "S 76%, La 22%"}, {"frequency_cm-1": 175, "symmetry": "E2u", "relative_intensity": null, "raman_active": false, "kinetic_energy": "S 100%"}, {"frequency_cm-1": 246, "symmetry": "B1g", "relative_intensity": null, "raman_active": false, "kinetic_energy": "F 79%, La 21%"}, {"frequency_cm-1": 248, "symmetry": "A2u (∥ c)", "relative_intensity": 6, "raman_active": false, "kinetic_energy": "S 51%, F 48%"}, {"frequency_cm-1": 285, "symmetry": "B2u", "relative_intensity": null, "raman_active": false, "kinetic_energy": "S 100%"}, {"frequency_cm-1": 327, "symmetry": "E1u (⊥ c)", "relative_intensity": 48, "raman_active": false, "kinetic_energy": "F 88%", "motion": "stretches La–F"}, {"frequency_cm-1": 328, "symmetry": "E2g", "relative_intensity": null, "raman_active": true, "kinetic_energy": "F 94%", "motion": "stretches La–F"}]}, "structure": {"cell": {"a": 4.175, "c": 7.806}, "sites": [["La", "2c", "1/3", "2/3", 0.25], ["S", "2a", 0, 0, 0], ["F", "2d", "1/3", "2/3", 0.75]], "relaxed_in": "r²SCAN", "starting_structure": "a calculated one from the Open Quantum Materials Database"}, "ground_state": {"method": "r²SCAN", "program": "dft", "energy_above_hull_meV_per_atom": 30, "magnetic_order": "none"}, "notes_on_the_results": {"notes": ["The Born charges, as means over directions and each element's atoms, are 4.30 for La, −2.52 for S and −1.78 for F. A line's dipole needn't follow from the mean Born charges, since their principal values run from −2.13 to −1.08 for F.", "The remaining notes are on the crystal's structure and ground state.", "The crystal lies 30 meV per atom above another structure of this formula, a measured one (COD 1521890) in space group P4/nmm."]}, "run_times": {"this_property": ["r²SCAN DFPT Γ-point phonons, permittivity and Born charges with their ground state (6 atoms, 196 k-points, further k-points of its own for the field's response): 16 s on 16 vCPUs (Intel Xeon)."]}}